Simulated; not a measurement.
{"formula": "Pb7Cl2F12", "space_group": "P-6", "property": "effective masses", "method": {"name": "r²SCAN without spin–orbit coupling or phonons, as the bare bands' conductivity masses, averaged over each edge's carriers at 300 K", "program": "The DFT code and BoltzTraP2 26.3.1"}, "notes": ["A carrier's mass is the harmonic mean over directions.", "The distance to the next band is the least at one k-point, among the states within 0.1 eV of the edge.", "Spin–orbit coupling on its heavy atoms can change the masses markedly.", "The remaining notes are on the crystal's structure and ground state.", "Without spin–orbit coupling, the gap in r²SCAN of a halide of Tl or Pb is typically about 10% too narrow.", "With spin–orbit coupling a gap in r²SCAN is usually too narrow, so it needn't be nearer the real one than the gap without."], "caution": "Some of these results are doubtful; see the notes after them.", "structure": {"cell": {"a": 10.253, "c": 3.972}, "sites": [["Pb", "1a", 0, 0, 0], ["Pb", "3j", 0.4147, 0.1069, 0], ["Pb", "3k", 0.1132, 0.7143, 0.5], ["Cl", "1c", "1/3", "2/3", 0], ["Cl", "1f", "2/3", "1/3", 0.5], ["F", "3j", 0.1135, 0.278, 0], ["F", "3j", 0.432, 0.3836, 0], ["F", "3k", 0.0374, 0.4254, 0.5], ["F", "3k", 0.2073, 0.1302, 0.5]], "relaxed_in": "r²SCAN", "starting_structure": "a measured one from the Crystallography Open Database"}, "values": {"electron_mass_mₑ": 1.7, "electron_masses_by_direction_mₑ": {"in the ab plane": 3.0, "along c": 0.87}, "electron_density_of_states_mass_mₑ": 3.6, "effective_density_of_conduction_states_at_300_K_per_cm3": 1.7e+20, "conduction_bottom_at": "M", "distance_to_the_next_conduction_band_eV": 0.07, "hole_mass_mₑ": 5.3, "hole_masses_by_direction_mₑ": {"in the ab plane": 13, "along c": 2.4}, "hole_density_of_states_mass_mₑ": 5.2, "effective_density_of_valence_states_at_300_K_per_cm3": 3e+20, "valence_top_at": "A", "distance_to_the_next_valence_band_eV": 0.26}, "ground_state": {"method": "r²SCAN", "program": "dft", "energy_above_hull_meV_per_atom": 0, "magnetic_order": "none"}, "notes_on_the_results": {"on_the_method": {"known_error": "We have no test on bands as narrow as its holes', whose masses depend strongly on the functional, and whose real carriers often hop as small polarons."}}, "run_times": {"this_property": ["r²SCAN single point with band energies, 5 runs (21 atoms, 54 k-points): from 12 s (bands at 24 k-points) to 54 s (bands at 320 k-points) on 16 vCPUs (AMD EPYC), summing to 3.1 min.", "BoltzTraP2, band interpolation and Boltzmann transport (21 atoms, 8 bands, 303 irreducible k-points): 6 s on 4 vCPUs (Intel Xeon).", "Together these used 51 vCPU-minutes."]}}